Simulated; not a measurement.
{"fragment": "CoH(PF2)(PF3)", "formula": "CoP2HF5", "face": "CoAl(110)", "about": "Part of a network of reactions for the thermal atomic layer deposition of CoAl on itself. The slab was cut from the crystal at rev-vdW-DF2's lattice (a = 2.839 Å), and is 6.2 Å thick, with its lowest 50% of atoms held and Al and Co outermost. It's the face that NiAl and RhAl have lowest in rev-vdW-DF2, and its surface energy is 5% above that of CoAl's own lowest, (210), at the middle of the film's range of chemical potentials. In rev-vdW-DF2's tests of this slab with Cl, CO and an adatom, a finer k-mesh than the energies' moved an energy of adsorption by up to 0.02 eV (0.8%), a wider cell (where the site was the same) by 0.006 eV (0.3%), and more held layers by 0.04 eV (1.9%), where the percentages are of those energies' mean size. The clean slab has no moment in rev-vdW-DF2, but r²SCAN+rVV10 has a magnetic state that is 41 meV an atom lower, which isn't used.", "method": "Plane-wave PAW DFT. rev-vdW-DF2 made the structures and vibrations, from starts that learned potentials proposed, and r²SCAN+rVV10, optB88-vdW and RPBE are single points on those structures. optB88-vdW is close kin to rev-vdW-DF2, so their agreement shows little, and RPBE has no dispersion, so it binds large fragments too weakly. A star marks what is adsorbed. Each fragment is alone in its cell on a clean face, where a film that grows is crowded and rough. Energies are electronic, with no zero-point energy unless they say so. The slab is Al32Co32, with its lowest 32 atoms held, in a cell of 0.91 nm² by 25 Å, with a dipole correction. Its k-mesh is 2×2 shifted for structures and 3×3 shifted for energies, which are extrapolated from a Gaussian smearing of 0.2 eV. Each energy had a search for lower electronic states. rev-vdW-DF2's also tested for a magnet, and the other methods have spin only where it found one. Free molecules and solids were relaxed in rev-vdW-DF2 too, in cells and meshes of their own, and each method has one cutoff for them and the slab. Atoms count as bonded within 1.22 times the sum of their covalent radii plus 0.1 Å, and hollows of different stacking aren't told apart. Wavenumbers are with the slab held still, so by the reduced mass the stretch of a bond to one of its atoms is too low, by up to about half where that atom is much the lighter.", "search": "The learned potential PET-MAD relaxed 112 starts, which were made by docking it at random sites. It then tried 96 changes to the lowest. Another learned potential relaxed 144 more starts. DFT relaxed 5 of the proposed structures.", "known_errors": ["Against 9 binding energies of H, O and small molecules on Ru, Rh and Ir, derived from measurements, the mean absolute error was 0.33 eV (29% of the mean size) in rev-vdW-DF2, 0.49 (43%) in r²SCAN+rVV10, 0.33 (29%) in optB88-vdW and 0.29 (25%) in RPBE. In rev-vdW-DF2, all of them were too strong. RPBE's error is mostly that of NH₃ and two alkanes, which it binds too weakly or not at all. In rev-vdW-DF2, 7 differences between them of over 0.2 eV (0.61 on average) were 25% off, and 100% had the right sign. So rev-vdW-DF2 missed our pass mark (0.2 eV and 25%, with differences under 50% off and 85% right in sign). Trends between faces are barely tested. No measured case had a halogen, a precursor or a large ligand, or was on Mo or a compound.", "In all 26 whole reactions that were checked against tabulated enthalpies (of metal halides, carbonyls and RuO₄), all four methods put the way from the gaseous precursor to the film too far uphill, by a mean 1.6 to 1.9 eV a molecule (47% to 57% of the mean size). Their spread doesn't show this error, and how it's shared among the steps is unknown.", "A random 75 early fragments were searched again, about three times as hard and from another seed. In rev-vdW-DF2 that found a state over 0.1 eV lower (3% of a mean formation energy) in 6 of them, by at most 0.8 eV. The larger ones among them had had about 50 to 65 starts on PET-MAD, where later ones have 112."], "first_starts_that_became_something_else_on_PET-MAD": {"CoH(PF2)2* + F*": 13, "CoH(PF)(PF3)* + F*": 10, "CoH(PF2)(PF)* + 2 F*": 7, "Co(PF2)(PF3)* + H*": 5, "others": 24}, "formation_energy_eV": {"reaction": "Co(solid) + 5 HF(g) + 2 PH3(g) → CoH(PF2)(PF3)* + 5 H2(g)", "rev-vdW-DF2": -5.34, "r²SCAN+rVV10": -5.72, "optB88-vdW": -5.51, "RPBE": -3.66, "range": "2.06 eV, 41% of their mean size (0.38 eV without RPBE)", "signs": "agree"}, "in_rev-vdW-DF2": {"bonded": "Co to 2 Al and 2 Co; P to 1 Co; H to 1 Co", "bonds_to_the_slab_Å": {"Co1–Co(s)": [2.32, 2.6], "Co1–Al(s)": [2.44, 2.91], "P7–Co(s)": [2.09], "H9–Co(s)": [1.6]}, "own_bonds_Å": {"Co1–P3": 2.04, "F2–P3": 1.58, "P3–F4": 1.58, "P3–F5": 1.58, "Co1–P7": 2.05, "F6–P7": 1.61, "P7–F8": 1.61, "Co1–H9": 1.68}, "bader_charge_e": -0.74, "bader_charges_e": {"Co1": -0.27, "F2": -0.79, "P3": 2.36, "F4": -0.79, "F5": -0.8, "F6": -0.81, "P7": 1.41, "F8": -0.81, "H9": -0.25}, "work_function_eV": {"clean": 5.0, "with_it": 5.53}, "d_band_centre_of_the_bonded_atoms_when_clean_eV": -0.72, "largest_move_of_a_slab_atom_Å": 0.19, "wavenumbers_cm-1": "18 25 39 49 73 102 124 144 171 200 208 242 299 334 345 352 360 411 440 509 743 772 814 828 845 1074 1470", "poses_and_their_eV_above_it_on_the_structures_mesh": [["Co to 2 Al and 2 Co; P to 1 Co; H to 1 Co", 0.0], ["Co to 2 Al and 2 Co; P to 1 Co; H to 1 Co", 0.11], ["Co to 2 Al and 2 Co; P to 1 Al and 2 Co; H to 1 Co", 0.27]], "structure_Å": "Co1 0.00 0.00 1.76; F2 1.79 -0.80 4.21; P3 0.35 -0.86 3.58; F4 -0.46 -0.39 4.85; F5 0.12 -2.41 3.72; F6 0.34 2.94 2.91; P7 1.00 1.77 2.02; F8 2.42 1.85 2.77; H9 -1.21 -1.11 1.38; Al(s) -1.72 1.57 0.02; Al(s) 1.58 -0.76 0.06; Co(s) 0.79 1.68 -0.06; Co(s) -0.98 -0.81 -0.17"}, "run_times": ["a search for a fragment's poses with the learned potential PET-MAD (73 atoms): 779 s on 16 vCPUs (Intel Xeon).", "relaxations with a learned potential, and not DFT (73 atoms): 43 s on one shared H100.", "rev-vdW-DF2 relaxation of a slab, 6 runs (64 to 73 atoms): 17 to 582 s each on 16 vCPUs (AMD EPYC, Intel Xeon).", "rev-vdW-DF2 single point on a slab, with a search for lower electronic states, 3 runs (64 to 73 atoms): 11 to 866 s each on 16 vCPUs (AMD EPYC, Intel Xeon).", "r²SCAN+rVV10 single point on a slab, with a search for lower electronic states, 2 runs (64 to 73 atoms): 66 to 101 s each on 16 vCPUs (AMD EPYC).", "optB88-vdW single point on a slab, with a search for lower electronic states, 2 runs (64 to 73 atoms): 23 to 33 s each on 16 vCPUs (AMD EPYC).", "RPBE single point on a slab, with a search for lower electronic states, 2 runs (64 to 73 atoms): 18 to 29 s each on 16 vCPUs (AMD EPYC, Intel Xeon).", "rev-vdW-DF2 force constants of an adsorbate by finite differences in the DFT code, 2 runs (73 atoms): 212 to 393 s each on 16 vCPUs (AMD EPYC)."]}